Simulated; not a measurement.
{"formula": "HfTe5", "space_group": "Cmcm", "property": "phonon spectrum", "method": {"name": "harmonic phonons by finite displacements in r²SCAN+rVV10", "program": "The DFT code for the forces and phonopy 4.13 for the interpolation, with our own scripts for the force constants and sums", "known_error": "In our tests on crystals that r²SCAN makes metals without moments, the entropy at 298 K was typically 2% from the measured one and at worst 13% too low (13 crystals), the highest optical frequency at Γ, without any longitudinal shift, typically 4% and at worst 14% (14), and the zone's boundary wasn't tested."}, "notes": ["The force constants are from frozen waves at 6 distinct wavevectors, on a superlattice that is at least 7 Å across. One 10.5 Å across wasn't run, since it might have passed our limits on one calculation's memory, time or number of runs. The softest waves were calculated again with more k-points.", "The electrons are smeared by 0.15 eV, which weakens any anomaly that comes from the Fermi surface.", "The sums over the modes are given whether or not the crystal survives to each temperature, and leave out anharmonicity, thermal expansion and the electrons' part.", "The k-points can move a metal's low modes far: in our tests a denser mesh raised one by half in one metal, and made a large imaginary one real in another.", "An instability that the Fermi surface causes between the calculated wavevectors could be missed, as could a weak one to a uniform strain.", "The Debye temperature is that of a Debye spectrum with the same mean frequency, and can lie far from the usual one, which rests on the sound waves.", "Wavevectors q are in the reciprocal axes of the conventional cell. After ≡ comes the shortest equivalent one.", "The values leave out spin–orbit coupling."], "caution": "Some of these results are doubtful; see the notes after them.", "values": {"has_imaginary_modes": null, "highest_frequency_cm-1": 210, "optical_frequencies_at_gamma_cm-1": [22, 35, 37, 42, 44, 46, 56, 67, 71, 73, 74, 80, 83, 84, 95, 98, 104, 106, 116, 117, 119, 120, 126, 137, 138, 143, 159, 161, 163, 167, 172, 209, 210], "frequencies_at_zone_boundary_cm-1": {"q = (1, 0, 0) ≡ (0, 1, 0)": [5, 14, 22, 33, 38, 42, 46, 47, 47, 61, 67, 68, 72, 72, 77, 82, 83, 96, 97, 105, 108, 111, 113, 119, 120, 126, 138, 138, 142, 158, 162, 164, 166, 172, 210, 210], "q = (0, 0, 1/2)": [10, 10, 22, 22, 37, 37, 47, 47, 48, 48, 72, 72, 79, 79, 96, 96, 96, 96, 106, 106, 115, 115, 116, 116, 120, 120, 138, 138, 152, 152, 164, 164, 170, 170, 210, 210], "q = (1, 0, 1/2) ≡ (0, 1, 1/2)": [25, 25, 27, 27, 41, 41, 48, 48, 49, 49, 72, 72, 77, 77, 94, 94, 95, 95, 107, 107, 112, 112, 113, 113, 120, 120, 138, 138, 152, 152, 165, 165, 170, 170, 210, 210], "q = (1/2, 1/2, 0)": [44, 47, 56, 57, 62, 63, 70, 71, 71, 75, 80, 82, 87, 87, 100, 101, 108, 108, 109, 110, 111, 112, 122, 123, 132, 133, 137, 137, 142, 143, 148, 148, 150, 150, 202, 203], "q = (1/2, 1/2, 1/2)": [45, 45, 60, 60, 61, 61, 70, 70, 75, 75, 79, 79, 85, 85, 101, 101, 109, 109, 109, 109, 112, 112, 122, 122, 129, 129, 141, 141, 141, 141, 149, 149, 151, 151, 202, 202]}, "dispersion_cm-1": {"(ζ, 0, 0)": {"ζ = 0": [0, 0, 0, 22, 35, 37, 42, 44, 46, 56, 67, 71, 73, 74, 80, 83, 84, 95, 98, 104, 106, 116, 117, 119, 120, 126, 137, 138, 143, 159, 161, 163, 167, 172, 209, 210], "ζ = 1/2*": [44, 47, 55, 57, 62, 62, 70, 71, 72, 74, 80, 82, 87, 87, 100, 101, 108, 108, 109, 110, 111, 112, 122, 122, 132, 133, 137, 137, 142, 143, 148, 148, 150, 150, 202, 203], "ζ = 1": [5, 14, 22, 33, 38, 42, 46, 47, 47, 61, 67, 68, 72, 72, 77, 82, 83, 96, 97, 105, 108, 111, 113, 119, 120, 126, 138, 138, 142, 158, 162, 164, 166, 172, 210, 210]}, "(0, ζ, 0)": {"ζ = 0": [0, 0, 0, 22, 35, 37, 42, 44, 46, 56, 67, 71, 73, 74, 80, 83, 84, 95, 98, 104, 106, 116, 117, 119, 120, 126, 137, 138, 143, 159, 161, 163, 167, 172, 209, 210], "ζ = 1/2*": [5, 10, 22, 22, 36, 42, 42, 46, 46, 59, 67, 70, 73, 73, 79, 83, 83, 96, 98, 104, 107, 114, 115, 119, 120, 126, 138, 138, 143, 158, 162, 163, 167, 172, 209, 210], "ζ = 1": [5, 14, 22, 33, 38, 42, 46, 47, 47, 61, 67, 68, 72, 72, 77, 82, 83, 96, 97, 105, 108, 111, 113, 119, 120, 126, 138, 138, 142, 158, 162, 164, 166, 172, 210, 210]}, "(0, 0, ζ)": {"ζ = 0": [0, 0, 0, 22, 35, 37, 42, 44, 46, 56, 67, 71, 73, 74, 80, 83, 84, 95, 98, 104, 106, 116, 117, 119, 120, 126, 137, 138, 143, 159, 161, 163, 167, 172, 209, 210], "ζ = 1/4*": [3, 13, 16, 23, 29, 41, 44, 44, 46, 59, 71, 71, 73, 79, 83, 87, 96, 98, 99, 105, 106, 116, 117, 119, 120, 124, 138, 138, 146, 156, 163, 163, 168, 172, 209, 210], "ζ = 1/2": [10, 10, 22, 22, 37, 37, 47, 47, 48, 48, 72, 72, 79, 79, 96, 96, 96, 96, 106, 106, 115, 115, 116, 116, 120, 120, 138, 138, 152, 152, 164, 164, 170, 170, 210, 210]}}, "density_of_states": {"bin_width_cm-1": 20, "percent_of_modes": [2, 5, 12, 14, 11, 23, 10, 12, 5, 0, 6]}, "mean_frequency_cm-1": 104, "mean_frequency_by_element_cm-1": {"Hf": 120, "Te": 101}, "debye_temperature_of_the_mean_frequency_K": 199, "widest_gap_cm-1": 30, "branch_groups": [{"branches": 34, "range_cm-1": [0, 172], "kinetic_energy_percent": {"Te": 83, "Hf": 17}}, {"branches": 2, "range_cm-1": [202, 210], "kinetic_energy_percent": {"Te": 89, "Hf": 11}}], "zero_point_energy_meV_per_atom": 19.3, "vibrational_free_energy_meV_per_atom": {"50 K": 18, "100 K": 10, "200 K": -20, "298 K": -62, "600 K": -235, "1000 K": -524}, "vibrational_entropy_J_per_K_mol_atoms": {"50 K": 8.8, "100 K": 20.6, "200 K": 36.1, "298 K": 45.7, "600 K": 62.9, "1000 K": 75.6}, "isochoric_heat_capacity_J_per_K_mol_atoms": {"50 K": 13.0, "100 K": 20.4, "200 K": 23.6, "298 K": 24.3, "600 K": 24.8, "1000 K": 24.9}, "isochoric_specific_heat_at_298_K_J_per_g_K": 0.179, "mean_on_site_force_constant_N_per_m": {"Hf": 175, "Te": 91}, "rms_displacement_along_one_axis_at_298_K_Å": null, "rms_displacement_along_one_axis_at_0_K_Å": null, "rms_displacement_by_axis_at_298_K_Å": null}, "measured": ["Measured: standard entropy 274.3 J/(mol K), or 45.72 J/(K·mol of atoms) (298.15 K).", "Measured: standard entropy 274.3 J/(mol K) (298.15 K)."], "structure": {"cell": {"a": 3.997, "b": 14.731, "c": 13.71}, "sites": [["Hf", "4c", 0, 0.184, 0.25], ["Te", "4c", 0, 0.8335, 0.25], ["Te", "8f", 0, 0.2891, 0.0657], ["Te", "8f", 0, 0.4294, 0.6495]], "relaxed_in": "r²SCAN+rVV10", "starting_structure": "a measured one from the Crystallography Open Database"}, "ground_state": {"method": "r²SCAN+rVV10", "program": "dft", "energy_above_hull_meV_per_atom": 0, "magnetic_order": "none"}, "notes_on_the_results": {"notes": ["No mode is imaginary at the wavevectors that were calculated. Between them the interpolation dips to 21i cm⁻¹ in a few modes, which is probably its own error. Calculated directly at q = (1/4, 1/4, 0), where it gave 20i, the lowest mode is 30 cm⁻¹.", "The mode of 5 cm⁻¹ at the zone-boundary point q = (1, 0, 0) ≡ (0, 1, 0) is within the calculation's noise of zero, and so might be imaginary.", "The zone's boundary is listed only where a wave doubles the cell. The softest mode there has 77% of its kinetic energy on Te and 23% on Hf, and moves the atoms mostly along c. Te moves furthest.", "The displacements are unsettled and may be far off, and the sums at 50 to 200 K are less sure than the rest, since they rest on the longest waves, which the interpolation makes too soft.", "It's calculated as a metal, without LO–TO splitting, so if the real crystal has a gap, the top of each band of modes may be too low.", "The dispersion's lines are in the reciprocal axes of the conventional cell, and run from Γ up to the wave that doubles the primitive cell. A point with * is interpolated, which is least sure for the lowest branches, and can make a real mode imaginary. On a superlattice under 10 Å across, a low mode with * can be off by half or more, as one was in our test of HfVGe. Here the interpolation may well make the lowest modes too soft.", "The remaining notes are on the crystal's structure and ground state.", "The ground state's bands, in r²SCAN+rVV10, touch or overlap only slightly, and that functional can close a real gap.", "Spin–orbit coupling takes the ground state's density of states at the Fermi level from 0.04 to 0.01 per eV per atom."]}, "run_times": {"this_property": ["r²SCAN+rVV10 single point, 74 runs: from 35 s (12 atoms, 640 k-points) to 5.7 min (48 atoms, 72 k-points) on 16 vCPUs, summing to 3.4 h.", "phonopy, phonon spectrum and thermal properties from given force constants (12 atoms): 1 s on 4 vCPUs (AMD EPYC).", "phonopy, phonon density of states from given force constants (12 atoms): 1 s on 4 vCPUs (AMD EPYC).", "phonopy, phonon dispersion from given force constants (12 atoms): 2 s on 4 vCPUs (AMD EPYC).", "Together these used 54 vCPU-hours."]}}